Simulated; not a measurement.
{"formula": "TaAl12", "space_group": "Im-3", "property": "optical response and colour of a metal", "method": {"name": "r²SCAN", "program": "dft", "known_error": "In our tests on 21 metals, its reflectance near 633 nm missed the measured one by 4 percentage points in the median, but by 19 to 28 in copper, TiN and AuAl₂, and in an earlier test by 38 in VN."}, "notes": ["The spectrum is that of independent particles, without local fields or spin–orbit coupling. The free electrons' damping isn't calculated, but taken as 0.1 eV. The transitions between bands are smeared by 0.1 eV, and their lifetimes, which would smooth peaks and dips, are left out.", "A reflectance is a flat surface's at normal incidence, and the colour is that of its mirror reflection in daylight. They and ε are means over polarisations. The film is free-standing and has that mean ε, and the sunlight is AM1.5G. The sphere is far smaller than the wavelength, and a value for a range is a mean over photon energy. The dip is the lowest clear local minimum from 390 to 750 nm, and its place is only rough.", "The lowest plasmon is taken as the first energy at which ε₁ rises through zero with an ε₂ under 2, or under 5 if that zero is sharp. The strongest peak of energy loss can lie far higher. Over 8 eV ε₁ often grazes zero, so the plasmon can be many eV wide, and another zero could have counted. Its energy hasn't been tested against measurement."], "structure": {"cell": {"a": 7.621}, "sites": [["Ta", "2a", 0, 0, 0], ["Al", "24g", 0, 0.1889, 0.3074]], "relaxed_in": "r²SCAN", "starting_structure": "a calculated one, made by putting other elements into a structure from the Materials Project or the Crystallography Open Database and relaxing it with the learned potential PET-OMat"}, "values": {"unscreened_plasma_energy_of_free_electrons_eV": 3.69, "lowest_plasmon_eV": 16.44, "interband_onset_eV": null, "reflectance_percent": {"450 nm": 73, "550 nm": 70, "633 nm": 73, "650 nm": 73}, "permittivity_at_633_nm": {"ε1": -20, "ε2": 42}, "dip_in_reflectance": {"wavelength_nm": 540, "reflectance_percent": 69}, "interband_ε2": {"0.5 eV": 123, "0.75 eV": 99, "1 eV": 77, "1.25 eV": 70, "1.5 eV": 56, "2 eV": 40, "3 eV": 20, "5 eV": 5.7}, "plasmonic_quality_−ε1/ε2_at_633_nm": 0.47, "colour_CIELAB": {"L*": 87, "a*": 2, "b*": -1, "C*": 2}, "sunlight_absorbed_by_an_opaque_piece_percent": 27, "daylight_through_a_10_nm_film_percent": 10, "absorption_of_a_small_sphere_in_water_um2_per_um3": {"400 to 700 nm": 7.2, "700 to 1350 nm": 2.3}, "mean_interband_ε2_from_800_to_2500_nm": 82}, "ground_state": {"method": "r²SCAN", "program": "dft", "energy_above_hull_meV_per_atom": 72, "magnetic_order": "none"}, "notes_on_the_results": {"notes": ["The mean ε₁ first rises through zero at 0.61 eV, but with an ε₂ of 106 that is too damped to count as a plasmon. The lowest zero that is sharp, or has little loss, is the plasmon at 16.44 eV.", "The mean ε₂ of the transitions between bands is already over 1 at 0.3 eV, the lowest energy that is looked at, so no onset is given. A clear window, in which it stays under 1 just above the plasmon, is looked for only where the plasmon lies under 5 eV.", "The absorption of a small sphere of it in water has no strong, clear peak between 0.5 and 5 eV, but rises to 50 μm² per μm³ by 5 eV. The sphere's plasmon needs ε₁ near −3.5 and a small ε₂."]}, "run_times": {"this_property": ["r²SCAN single point with independent-particle optics (13 atoms, 256 k-points, 97 bands, k·p interpolation between the k-points): 30 s on 4 vCPUs (AMD EPYC)."]}}